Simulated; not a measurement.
{"series": "Core levels after adsorption of InEt3 on hydroxylated crystalline oxides", "what_changes": "the oxide", "about": "These values are gathered from the members' own records, and the series may have further members that aren't given here. A pair of members is compared in the methods that have both. The methods disagree on it if two put it in opposite orders, each by more than any stated margin, and it's otherwise too close to tell if one is within that margin. Signs are counted likewise. A percentage is null where the mean size is within the margin. Agreement between methods doesn't show that they're right.", "quantities": [{"quantity": "In 3d5/2 binding energy from the clean face's vacuum level, in eV", "methods_and_checks": ["Plane-wave PAW DFT in VASP 6.6.1, as the difference of total energies with and without a core hole, corrected on a surface for the hole's periodic images. Each functional takes the same structure, which r²SCAN+rVV10 in our DFT code relaxed, mostly from a learned potential's proposal. Each element's binding energies are tied to one measured line, so the functionals' agreement on their size shows little, and it's their changes between members that test them. The runs have a frozen core, and on our test molecules r²SCAN's 2p shifts of Al, Si, P and S were on average 6 to 7% larger than all-electron PySCF's, by up to 0.6 eV, and some metals' were off by as large a share or more. A small shift whose initial- and final-state parts nearly cancel can be off by a larger one. A member with unlike atoms of an element gives the sort that its note names. Unless the quantity names an element, that atom can be of another element from one member to the next, as the one that binds comes first. Outside metals each face has its own zero, its vacuum level, so a change of binding energy between faces includes that of their potentials, and spectra wouldn't show it as it stands. Members can differ in their site and coverage, and their own records have the known errors."], "members": [{"member": "hydroxylated α-Al₂O₃(0001), with 15.3 bridging OH per nm²", "note": "3d5/2 of In in InEt3, bonded to 3 C, and to O of the surface; its sort is unchecked against measurements", "r²SCAN": 448.19, "HSE06": 448.19, "PBEsol": 448.16}, {"member": "α-cristobalite SiO₂(101) with 4.9 single silanols per nm²", "note": "3d5/2 of In in InEt3, bonded to 3 C, and to O of the surface; its sort is unchecked against measurements", "r²SCAN": 449.09, "HSE06": 449.1, "PBEsol": 449.06}], "agreement": {"margin": 0.1, "all methods": {"on_each_member's_sign": {"agree": 2, "disagree": 0}, "on_each_pair's_order": {"agree": 1, "disagree": 0}}, "HSE06 against r²SCAN": {"on_each_member's_sign": {"agree": 2, "disagree": 0}, "on_each_pair's_order": {"agree": 1, "disagree": 0}, "mean_difference": 0.005, "mean_absolute_difference_as_percent_of_the_mean_size": 0.0, "mean_absolute_difference_in_changes_between_members_as_percent_of_their_mean_size": 1.1}, "PBEsol against r²SCAN": {"on_each_member's_sign": {"agree": 2, "disagree": 0}, "on_each_pair's_order": {"agree": 1, "disagree": 0}, "mean_difference": -0.03, "mean_absolute_difference_as_percent_of_the_mean_size": 0.0, "mean_absolute_difference_in_changes_between_members_as_percent_of_their_mean_size": 0.0}}}, {"quantity": "shift from free InEt3's In bonded to 3 C, in eV", "methods_and_checks": ["Plane-wave PAW DFT in VASP 6.6.1, as the difference of total energies with and without a core hole, corrected on a surface for the hole's periodic images. Each functional takes the same structure, which r²SCAN+rVV10 in our DFT code relaxed, mostly from a learned potential's proposal. Each element's binding energies are tied to one measured line, so the functionals' agreement on their size shows little, and it's their changes between members that test them. The runs have a frozen core, and on our test molecules r²SCAN's 2p shifts of Al, Si, P and S were on average 6 to 7% larger than all-electron PySCF's, by up to 0.6 eV, and some metals' were off by as large a share or more. A small shift whose initial- and final-state parts nearly cancel can be off by a larger one. A member with unlike atoms of an element gives the sort that its note names. Unless the quantity names an element, that atom can be of another element from one member to the next, as the one that binds comes first. Outside metals each face has its own zero, its vacuum level, so a change of binding energy between faces includes that of their potentials, and spectra wouldn't show it as it stands. Members can differ in their site and coverage, and their own records have the known errors."], "members": [{"member": "hydroxylated α-Al₂O₃(0001), with 15.3 bridging OH per nm²", "note": "3d5/2 of In in InEt3, bonded to 3 C, and to O of the surface; counted from free InEt3's In bonded to 3 C; its sort is unchecked against measurements", "r²SCAN": -1.94, "HSE06": -1.94, "PBEsol": -1.96}, {"member": "α-cristobalite SiO₂(101) with 4.9 single silanols per nm²", "note": "3d5/2 of In in InEt3, bonded to 3 C, and to O of the surface; counted from free InEt3's In bonded to 3 C; its sort is unchecked against measurements", "r²SCAN": -1.04, "HSE06": -1.04, "PBEsol": -1.07}], "agreement": {"margin": 0.1, "all methods": {"on_each_member's_sign": {"agree": 2, "disagree": 0}, "on_each_pair's_order": {"agree": 1, "disagree": 0}}, "HSE06 against r²SCAN": {"on_each_member's_sign": {"agree": 2, "disagree": 0}, "on_each_pair's_order": {"agree": 1, "disagree": 0}, "mean_difference": 0.0, "mean_absolute_difference_as_percent_of_the_mean_size": 0.0, "mean_absolute_difference_in_changes_between_members_as_percent_of_their_mean_size": 0.0}, "PBEsol against r²SCAN": {"on_each_member's_sign": {"agree": 2, "disagree": 0}, "on_each_pair's_order": {"agree": 1, "disagree": 0}, "mean_difference": -0.025, "mean_absolute_difference_as_percent_of_the_mean_size": 1.7, "mean_absolute_difference_in_changes_between_members_as_percent_of_their_mean_size": 1.1}}}, {"quantity": "C 1s binding energy from the clean face's vacuum level, in eV", "methods_and_checks": ["Plane-wave PAW DFT in VASP 6.6.1, as the difference of total energies with and without a core hole, corrected on a surface for the hole's periodic images. Each functional takes the same structure, which r²SCAN+rVV10 in our DFT code relaxed, mostly from a learned potential's proposal. Each element's binding energies are tied to one measured line, so the functionals' agreement on their size shows little, and it's their changes between members that test them. The runs have a frozen core, and on our test molecules r²SCAN's 2p shifts of Al, Si, P and S were on average 6 to 7% larger than all-electron PySCF's, by up to 0.6 eV, and some metals' were off by as large a share or more. A small shift whose initial- and final-state parts nearly cancel can be off by a larger one. A member with unlike atoms of an element gives the sort that its note names. Unless the quantity names an element, that atom can be of another element from one member to the next, as the one that binds comes first. Outside metals each face has its own zero, its vacuum level, so a change of binding energy between faces includes that of their potentials, and spectra wouldn't show it as it stands. Members can differ in their site and coverage, and their own records have the known errors."], "members": [{"member": "hydroxylated α-Al₂O₃(0001), with 15.3 bridging OH per nm²", "note": "1s of C in InEt3, bonded to 2 H, C and In; its sort is unchecked against measurements", "r²SCAN": 287.9, "HSE06": 287.94, "PBEsol": 288.04}, {"member": "α-cristobalite SiO₂(101) with 4.9 single silanols per nm²", "note": "1s of C in InEt3, bonded to 2 H, C and In; its sort is unchecked against measurements", "r²SCAN": 288.71, "HSE06": 288.76, "PBEsol": 288.83}], "agreement": {"margin": 0.1, "all methods": {"on_each_member's_sign": {"agree": 2, "disagree": 0}, "on_each_pair's_order": {"agree": 1, "disagree": 0}}, "HSE06 against r²SCAN": {"on_each_member's_sign": {"agree": 2, "disagree": 0}, "on_each_pair's_order": {"agree": 1, "disagree": 0}, "mean_difference": 0.045, "mean_absolute_difference_as_percent_of_the_mean_size": 0.0, "mean_absolute_difference_in_changes_between_members_as_percent_of_their_mean_size": 1.2}, "PBEsol against r²SCAN": {"on_each_member's_sign": {"agree": 2, "disagree": 0}, "on_each_pair's_order": {"agree": 1, "disagree": 0}, "mean_difference": 0.13, "mean_absolute_difference_as_percent_of_the_mean_size": 0.0, "mean_absolute_difference_in_changes_between_members_as_percent_of_their_mean_size": 2.5}}}, {"quantity": "shift from free InEt3's C bonded to 2 H, C and In, in eV", "methods_and_checks": ["Plane-wave PAW DFT in VASP 6.6.1, as the difference of total energies with and without a core hole, corrected on a surface for the hole's periodic images. Each functional takes the same structure, which r²SCAN+rVV10 in our DFT code relaxed, mostly from a learned potential's proposal. Each element's binding energies are tied to one measured line, so the functionals' agreement on their size shows little, and it's their changes between members that test them. The runs have a frozen core, and on our test molecules r²SCAN's 2p shifts of Al, Si, P and S were on average 6 to 7% larger than all-electron PySCF's, by up to 0.6 eV, and some metals' were off by as large a share or more. A small shift whose initial- and final-state parts nearly cancel can be off by a larger one. A member with unlike atoms of an element gives the sort that its note names. Unless the quantity names an element, that atom can be of another element from one member to the next, as the one that binds comes first. Outside metals each face has its own zero, its vacuum level, so a change of binding energy between faces includes that of their potentials, and spectra wouldn't show it as it stands. Members can differ in their site and coverage, and their own records have the known errors."], "members": [{"member": "hydroxylated α-Al₂O₃(0001), with 15.3 bridging OH per nm²", "note": "1s of C in InEt3, bonded to 2 H, C and In; counted from free InEt3's C bonded to 2 H, C and In; its sort is unchecked against measurements", "r²SCAN": -1.36, "HSE06": -1.37, "PBEsol": -1.37}, {"member": "α-cristobalite SiO₂(101) with 4.9 single silanols per nm²", "note": "1s of C in InEt3, bonded to 2 H, C and In; counted from free InEt3's C bonded to 2 H, C and In; its sort is unchecked against measurements", "r²SCAN": -0.55, "HSE06": -0.55, "PBEsol": -0.58}], "agreement": {"margin": 0.1, "all methods": {"on_each_member's_sign": {"agree": 2, "disagree": 0}, "on_each_pair's_order": {"agree": 1, "disagree": 0}}, "HSE06 against r²SCAN": {"on_each_member's_sign": {"agree": 2, "disagree": 0}, "on_each_pair's_order": {"agree": 1, "disagree": 0}, "mean_difference": -0.005, "mean_absolute_difference_as_percent_of_the_mean_size": 0.5, "mean_absolute_difference_in_changes_between_members_as_percent_of_their_mean_size": 1.2}, "PBEsol against r²SCAN": {"on_each_member's_sign": {"agree": 2, "disagree": 0}, "on_each_pair's_order": {"agree": 1, "disagree": 0}, "mean_difference": -0.02, "mean_absolute_difference_as_percent_of_the_mean_size": 2.1, "mean_absolute_difference_in_changes_between_members_as_percent_of_their_mean_size": 2.5}}}, {"quantity": "shift from free InEt3's C bonded to 3 H and C, in eV", "methods_and_checks": ["Plane-wave PAW DFT in VASP 6.6.1, as the difference of total energies with and without a core hole, corrected on a surface for the hole's periodic images. Each functional takes the same structure, which r²SCAN+rVV10 in our DFT code relaxed, mostly from a learned potential's proposal. Each element's binding energies are tied to one measured line, so the functionals' agreement on their size shows little, and it's their changes between members that test them. The runs have a frozen core, and on our test molecules r²SCAN's 2p shifts of Al, Si, P and S were on average 6 to 7% larger than all-electron PySCF's, by up to 0.6 eV, and some metals' were off by as large a share or more. A small shift whose initial- and final-state parts nearly cancel can be off by a larger one. A member with unlike atoms of an element gives the sort that its note names. Unless the quantity names an element, that atom can be of another element from one member to the next, as the one that binds comes first. Outside metals each face has its own zero, its vacuum level, so a change of binding energy between faces includes that of their potentials, and spectra wouldn't show it as it stands. Members can differ in their site and coverage, and their own records have the known errors."], "members": [{"member": "hydroxylated α-Al₂O₃(0001), with 15.3 bridging OH per nm²", "note": "1s of C in InEt3, bonded to 3 H and C; counted from free InEt3's C bonded to 3 H and C; its sort is unchecked against measurements", "r²SCAN": -1.35, "HSE06": -1.36, "PBEsol": -1.36}, {"member": "α-cristobalite SiO₂(101) with 4.9 single silanols per nm²", "note": "1s of C in InEt3, bonded to 3 H and C; the mean of 2 at -0.89 and 1 at -0.28 in r²SCAN; counted from free InEt3's C bonded to 3 H and C; its sort is unchecked against measurements", "r²SCAN": -0.69, "HSE06": -0.69, "PBEsol": -0.73}], "agreement": {"margin": 0.1, "all methods": {"on_each_member's_sign": {"agree": 2, "disagree": 0}, "on_each_pair's_order": {"agree": 1, "disagree": 0}}, "HSE06 against r²SCAN": {"on_each_member's_sign": {"agree": 2, "disagree": 0}, "on_each_pair's_order": {"agree": 1, "disagree": 0}, "mean_difference": -0.005, "mean_absolute_difference_as_percent_of_the_mean_size": 0.5, "mean_absolute_difference_in_changes_between_members_as_percent_of_their_mean_size": 1.5}, "PBEsol against r²SCAN": {"on_each_member's_sign": {"agree": 2, "disagree": 0}, "on_each_pair's_order": {"agree": 1, "disagree": 0}, "mean_difference": -0.025, "mean_absolute_difference_as_percent_of_the_mean_size": 2.5, "mean_absolute_difference_in_changes_between_members_as_percent_of_their_mean_size": 4.5}}}, {"quantity": "shift from the substrate's own line, of a surface atom that the species has changed, in eV", "methods_and_checks": ["Plane-wave PAW DFT in VASP 6.6.1, as the difference of total energies with and without a core hole, corrected on a surface for the hole's periodic images. Each functional takes the same structure, which r²SCAN+rVV10 in our DFT code relaxed, mostly from a learned potential's proposal. Each element's binding energies are tied to one measured line, so the functionals' agreement on their size shows little, and it's their changes between members that test them. The runs have a frozen core, and on our test molecules r²SCAN's 2p shifts of Al, Si, P and S were on average 6 to 7% larger than all-electron PySCF's, by up to 0.6 eV, and some metals' were off by as large a share or more. A small shift whose initial- and final-state parts nearly cancel can be off by a larger one. A member with unlike atoms of an element gives the sort that its note names. Unless the quantity names an element, that atom can be of another element from one member to the next, as the one that binds comes first. Outside metals each face has its own zero, its vacuum level, so a change of binding energy between faces includes that of their potentials, and spectra wouldn't show it as it stands. Members can differ in their site and coverage, and their own records have the known errors."], "members": [{"member": "hydroxylated α-Al₂O₃(0001), with 15.3 bridging OH per nm²", "note": "1s of surface O bonded to H and 2 Al, and to In of the species; its sort is unchecked against measurements", "r²SCAN": 1.56, "HSE06": 1.59, "PBEsol": 1.44}, {"member": "α-cristobalite SiO₂(101) with 4.9 single silanols per nm²", "note": "1s of surface O bonded to H and Si, and to In of the species; its sort is unchecked against measurements", "r²SCAN": 0.67, "HSE06": 0.67, "PBEsol": 0.61}], "agreement": {"margin": 0.1, "all methods": {"on_each_member's_sign": {"agree": 2, "disagree": 0}, "on_each_pair's_order": {"agree": 1, "disagree": 0}}, "HSE06 against r²SCAN": {"on_each_member's_sign": {"agree": 2, "disagree": 0}, "on_each_pair's_order": {"agree": 1, "disagree": 0}, "mean_difference": 0.015, "mean_absolute_difference_as_percent_of_the_mean_size": 1.3, "mean_absolute_difference_in_changes_between_members_as_percent_of_their_mean_size": 3.4}, "PBEsol against r²SCAN": {"on_each_member's_sign": {"agree": 2, "disagree": 0}, "on_each_pair's_order": {"agree": 1, "disagree": 0}, "mean_difference": -0.09, "mean_absolute_difference_as_percent_of_the_mean_size": 8.1, "mean_absolute_difference_in_changes_between_members_as_percent_of_their_mean_size": 6.7}}}]}